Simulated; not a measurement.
{"formula": "C12H20Cl2N2OPt", "space_group": "P-1", "property": "spin–orbit splittings at the band edges", "method": {"name": "r²SCAN with spin–orbit coupling", "program": "dft", "known_error": "In our tests on 11 semiconductors with no atom heavier than tellurium, r²SCAN's split-off energies were typically 5% under the measured ones (in Carrier and Wei, arXiv:cond-mat/0403409), while its gaps are usually too narrow, and its spin splittings have had only one test against measurement (Sakano et al., arXiv:1205.3005)."}, "notes": ["The bands, and so the gap, were made self-consistent with spin–orbit coupling, with no atom moved.", "The crystal has an inversion, which with time reversal keeps every level twofold, so no band's spins are split.", "Coordinates of k are in the reciprocal axes of the conventional cell.", "The remaining notes are on the crystal's structure and ground state.", "In a crystal of molecules, the gap in r²SCAN+rVV10 was typically 35 to 45% narrower than by G₀W₀ in our tests.", "With spin–orbit coupling a gap in r²SCAN+rVV10 is usually too narrow, so it needn't be nearer the real one than the gap without."], "structure": {"cell": {"a": 6.347, "b": 9.827, "c": 12.466, "alpha": 107.55, "beta": 91.68, "gamma": 107.69}, "sites": [["N", "2i", 0.2072, 0.1517, 0.2827], ["N", "2i", 0.2775, 0.2107, 0.0669], ["H", "2i", 0.0264, 0.4582, 0.2515], ["H", "2i", 0.0351, -0.0006, 0.6621], ["H", "2i", 0.0728, 0.2818, 0.408], ["H", "2i", 0.1096, 0.511, 0.6246], ["H", "2i", 0.12, 0.9167, 0.2381], ["H", "2i", 0.1605, 0.6164, 0.3746], ["H", "2i", 0.1356, 0.4249, 0.0345], ["H", "2i", 0.1588, 0.1516, 0.5477], ["H", "2i", 0.2155, 0.9133, 0.4335], ["H", "2i", 0.2128, 0.1797, 0.9836], ["H", "2i", 0.2978, 0.3863, 0.3535], ["H", "2i", 0.298, 0.2001, 0.7691], ["H", "2i", 0.3366, 0.7018, 0.1119], ["H", "2i", 0.361, 0.1579, 0.2569], ["H", "2i", 0.33, 0.6561, 0.8046], ["H", "2i", 0.383, 0.1499, 0.068], ["H", "2i", 0.4111, 0.3989, 0.5517], ["H", "2i", 0.4485, 0.0158, 0.3847], ["H", "2i", 0.4345, 0.1628, 0.5828], ["H", "2i", 0.4352, 0.688, 0.5464], ["Pt", "2i", 0.0039, 0.1493, 0.1487], ["C", "2i", -0.0003, 0.4552, 0.676], ["C", "2i", 0.1317, 0.011, 0.3143], ["C", "2i", 0.2382, 0.2888, 0.3827], ["C", "2i", 0.2868, 0.0166, 0.4121], ["C", "2i", 0.296, 0.4694, 0.0871], ["C", "2i", 0.2915, 0.4204, 0.7771], ["C", "2i", 0.3176, 0.1566, 0.5142], ["C", "2i", 0.3932, 0.3716, 0.1117], ["C", "2i", 0.3981, 0.2983, 0.48], ["C", "2i", 0.4089, 0.6237, 0.1311], ["C", "2i", 0.3856, 0.3205, 0.8022], ["C", "2i", 0.4026, 0.576, 0.8197], ["O", "2i", 0.0898, 0.3572, 0.7111], ["Cl", "2i", 0.216, 0.8536, 0.0036], ["Cl", "2i", 0.305, 0.906, 0.7589]], "relaxed_in": "r²SCAN+rVV10", "starting_structure": "a measured one from the Crystallography Open Database"}, "values": {"r²SCAN_gap_without_the_coupling_eV": 3.14, "r²SCAN_gap_with_the_coupling_eV": 2.93, "valence_top_at": "zone-boundary point k = (0.5, −0.5, 0)", "conduction_bottom_at": "zone-boundary point k = (0.5, −0.5, 0.5)", "valence_spin_splitting_meV": 0, "valence_spin_splitting_coefficient_α_eV_Å": 0, "conduction_spin_splitting_meV": 0, "conduction_spin_splitting_coefficient_α_eV_Å": 0}, "ground_state": {"method": "r²SCAN+rVV10", "program": "dft", "energy_above_hull_meV_per_atom": 163, "magnetic_order": "none"}, "notes_on_the_results": {"notes": ["Without the coupling, neither edge is a threefold level that lies clear of the other bands, so no split-off energy is given."]}, "run_times": {"this_property": ["r²SCAN single point, 2 runs (76 atoms): 7 s (18 k-points) and 21 s (72 k-points) on 16 vCPUs (AMD EPYC).", "r²SCAN single point with band energies, 3 runs (76 atoms, 18 k-points): from 12 s (bands at 15 k-points) to 27 s (bands at 111 k-points) on 16 vCPUs (AMD EPYC), summing to 55 s.", "r²SCAN+SOC single point with band energies (76 atoms, 18 k-points, with a search for the band edges over many further k-points): 26 s on 16 vCPUs (AMD EPYC).", "Together these used 29 vCPU-minutes."]}}